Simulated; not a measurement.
{"formula": "Cs2SrCo3F12", "space_group": "C2/m", "property": "Bader charges", "method": {"name": "r²SCAN+U (U = 2.3 eV on Co), with Bader's analysis of the density", "program": "our DFT code", "known_error": "In our tests on over 100 crystals, our DFT code's and VASP's mean charges of an element differed by 0.01 e in the median, and by about 0.3 e at most, in perchlorates, where our DFT code's match a calculation with all the electrons."}, "notes": ["Sites are numbered by element in the order of the structure's list, and are given only where an element's atoms differ by 0.05 e or more.", "A Bader charge is not an oxidation state: in a salt it's usually smaller, and in an alloy it also counts how the atoms share the space.", "Our own script averages the atoms' charges, and gives any maximum of the density on a bond between two like atoms of a non-metal or metalloid to those atoms.", "The remaining notes are on the crystal's structure and ground state.", "In our tests on five chlorides and bromides, the gap in r²SCAN with a U was up to 1.5 eV too narrow. We have tested no fluoride, whose gap may be several eV too narrow.", "r²SCAN+U can choose the wrong magnetic order, or give one to a crystal that really has none.", "With a U, an order of the d orbitals can distort a crystal far more than it really does."], "caution": "The crystal's structure or ground state is in some doubt; see the notes after the results.", "structure": {"cell": {"a": 12.493, "b": 7.421, "c": 7.645, "beta": 124.88}, "sites": [["Cs", "4i", 0.3931, 0, 0.6238], ["Sr", "2a", 0, 0, 0], ["Co", "2c", 0, 0, 0.5], ["Co", "4e", 0.25, 0.25, 0], ["F", "4i", 0.1012, 0, 0.3708], ["F", "4i", 0.2397, 0, 0.0759], ["F", "8j", 0.1149, 0.207, 0.7015], ["F", "8j", 0.1198, 0.2929, 0.0399]], "relaxed_in": "r²SCAN+U (U = 2.3 eV on Co)", "starting_structure": "a calculated one from the Alexandria database"}, "values": {"mean_charges_e": {"Cs": 0.94, "Sr": 1.73, "Co": 1.85, "F": -0.76}, "charges_of_unlike_sites_e": {"Co1": 1.58, "Co2": 1.99, "F1": -0.83, "F2": -0.76, "F3": -0.77, "F4": -0.73}, "mean_basin_volumes_Å3": {"Cs": 36.1, "Sr": 16.6, "Co": 7.9, "F": 14.8}}, "ground_state": {"method": "r²SCAN+U", "program": "our DFT code", "energy_above_hull_meV_per_atom": 14, "magnetic_order": "ferrimagnetic", "kind_of_order_is_decided_in_this_method": false}, "notes_on_the_results": {"notes": ["The remaining notes are on the crystal's structure and ground state.", "The crystal's relaxation moved far from the starting structure.", "The crystal's relaxation began in space group R-3m with 18 atoms in the primitive cell, and didn't keep that symmetry.", "The magnetic order is undecided, since the lowest states are too close to rank with confidence."]}, "run_times": {"this_property": ["Our DFT code, r²SCAN+U single point with Bader charges (18 atoms, 128 k-points, spin-polarised): 2.4 min on 16 vCPUs (Intel Xeon)."]}}